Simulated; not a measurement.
{"formula": "BaLaBi2Se6", "space_group": "P2_1/c", "property": "refractive index and optical absorption", "method": {"name": "r²SCAN with spin–orbit coupling, by independent particles, with the shift that would give HSE06's gap without the coupling, and without excitons, local fields or phonons", "program": "dft", "known_error": "In our tests it missed 15 measured gaps of compounds of Tl, Pb or Bi by 0.4 eV on average, mostly too low, and eight refractive indices were 4% too high."}, "notes": ["Each transition is smeared by 0.1 eV, which limits how well an onset is placed.", "Local fields, which are strong in a molecule or a molecular ion, would lower the index most along its bonds, and can halve the birefringence. r²SCAN misplaces the f levels of La, so the transitions from or to them are unreliable.", "The remaining notes are on the crystal's structure and ground state.", "Without spin–orbit coupling, the gap in r²SCAN+rVV10 of a compound of Pb, Bi or Po can be far wider than the real one, as it is in PbTe and Bi₂Te₃.", "With spin–orbit coupling a gap in r²SCAN+rVV10 is usually too narrow, so it needn't be nearer the real one than the gap without."], "caution": "The crystal's structure or ground state is in some doubt; see the notes after the results.", "values": {"refractive_index_at_long_wavelengths": 3.57, "electronic_permittivity": 12.7, "refractive_index_at_589_nm": 4.4, "refractive_index_at_589_nm_by_polarisation": {"at 22° from c": 4.1, "along b": 3.84, "at 24° from a": 5.2}, "birefringence_at_long_wavelengths": 0.597, "birefringence_at_589_nm": 1.356, "abbe_number": null, "onset_of_direct_absorption_at_1_per_μm_eV": 1.12, "onset_above_band_gap_eV": 0.53, "onset_of_direct_absorption_at_10_per_μm_eV": 1.63, "direct_absorption_at_589_nm_per_μm": 33, "efficiency_of_an_ideal_solar_cell_0.5_μm_thick_by_direct_absorption_percent": 12.3}, "structure": {"cell": {"a": 4.339, "b": 15.377, "c": 17.187, "beta": 92.87}, "sites": [["Ba", "4e", 0.2469, 0.2144, 0.3304], ["La", "4e", 0.2126, 0.1272, 0.5926], ["Bi", "4e", 0.2339, 0.6235, 0.4702], ["Bi", "4e", 0.2621, 0.5194, 0.701], ["Se", "4e", 0.1809, 0.5396, 0.2006], ["Se", "4e", 0.2116, 0.0802, 0.9104], ["Se", "4e", 0.2602, 0.1672, 0.1318], ["Se", "4e", 0.2624, 0.7088, 0.021], ["Se", "4e", 0.2708, 0.6749, 0.7818], ["Se", "4e", 0.3233, 0.0139, 0.4438]], "relaxed_in": "r²SCAN+rVV10", "starting_structure": "a guess, made by putting other elements into another crystal's structure, and relaxing or resizing it with learned potentials"}, "ground_state": {"method": "r²SCAN+rVV10", "program": "dft", "energy_above_hull_meV_per_atom": 0, "magnetic_order": "none"}, "notes_on_the_results": {"notes": ["Every transition is moved up by 0.25 eV, which without the coupling would make the least direct gap 1.44 eV, as in HSE06. The coupling narrows r²SCAN's least direct gap by 0.32 eV, to 0.87 eV, which the shift makes 1.12 eV. It narrows r²SCAN's band gap by 0.27 eV, and the same change turns the 0.86 eV in HSE06 into 0.59 eV.", "The polarisations' onsets lie close together: their spread, from where one reaches 1 per μm to where all do, is 0.04 eV.", "Up to 8 eV, the mean ε₂, smoothed by 0.1 eV, has a peak of 14 at 2.3 eV.", "Light of 589 nm lies above the direct gap, so the index there is the real part of a complex one, which we haven't tested and which can change fast with the wavelength. The mean index doesn't rise from 656 nm to 486, where it is 4.44 and 3.66, so it has no Abbe number.", "Sunlight (AM1.5G) offers 62.8 mA/cm² above the band gap of 0.59 eV, of which a film 500 nm thick on a mirror, with no reflection at its front, absorbs 42.9 by direct transitions. With only the radiative loss of a perfect absorber with that gap, a film's efficiency would be 12.3%. With so indirect a gap a real film also absorbs with a phonon's help, as silicon does, and could be far more efficient.", "Without the coupling, by the same functional and shift, absorption would reach 1 per μm at 1.47 eV, which is 0.61 eV above its band gap of 0.86 eV; the spread between polarisations would be 0.18 eV; at 589 nm the absorption would be 6.3 per μm and the index 4.43; a film's efficiency would be 15.1%.", "The remaining notes are on the crystal's structure and ground state.", "The ground state's band edges weren't searched for again with spin–orbit coupling, so its gap with that may be too wide."]}, "run_times": {"this_property": ["r²SCAN single point (40 atoms, 8 k-points): 37 s on 4 vCPUs (Intel Xeon).", "r²SCAN single point (40 atoms, 40 k-points): 44 s on 16 vCPUs (Intel Xeon).", "r²SCAN single point with band energies, 4 runs (40 atoms, 24 k-points): from 29 s (bands at 10 k-points) to 2.4 min (bands at 75 k-points) on 16 vCPUs, summing to 5.0 min.", "HSE06 single point with band energies (40 atoms, 4 k-points, bands at 8 k-points): 2.2 min on 32 vCPUs (Intel Xeon).", "r²SCAN+SOC single point with band energies (40 atoms, 12 k-points, with a search for the band edges over many further k-points): 2.9 min on 16 vCPUs (Intel Xeon).", "r²SCAN+SOC ground state and band symmetries (40 atoms, 24 k-points): 34 min on 16 vCPUs (AMD EPYC).", "r²SCAN+SOC single point with independent-particle optics (40 atoms, 10 k-points, 80-point k-mesh for the optics, 1,126 bands): 44 min on 16 vCPUs (Intel Xeon).", "r²SCAN single point with independent-particle optics, 2 runs (40 atoms, 563 bands): 3.6 min (10 k-points, 80-point k-mesh for the optics) and 5.0 min (28 k-points, 14-point k-mesh for the optics, k·p interpolation between the k-points) on 16 vCPUs (Intel Xeon).", "Together these used 27 vCPU-hours."]}}